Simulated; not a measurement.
{"formula": "Na2Cu2Te3", "space_group": "C2/m", "property": "plasma frequency and Fermi velocity", "method": {"name": "r²SCAN+rVV10", "program": "The DFT code and BoltzTraP2 26.3.1", "known_error": "In our tests on 28 metals, its plasma frequencies missed the measured ones by 13% in the median and were mostly too high, most of all in the magnets Fe and FeSn, at 1.7 and 2.6 times the measured."}, "notes": ["BoltzTraP2 interpolated the bands from 457 irreducible k-points. The sums over the Fermi surface are at 300 K, without spin–orbit coupling. The plasma frequency is Drude's, unscreened. All electrons are taken to have one mean free path λ, which isn't calculated. Correlations that make electrons heavier are left out."], "structure": {"cell": {"a": 17.154, "b": 4.121, "c": 11.958, "beta": 124.55}, "sites": [["Na", "4i", 0.1094, 0, 0.4549], ["Na", "4i", 0.2305, 0, 0.8383], ["Cu", "4i", 0.0805, 0, 0.162], ["Cu", "4i", 0.4899, 0, 0.183], ["Te", "4i", 0.1047, 0, 0.9601], ["Te", "4i", 0.3284, 0, 0.6892], ["Te", "4i", 0.4384, 0, 0.3553]], "relaxed_in": "r²SCAN+rVV10", "starting_structure": "a calculated one from the Alexandria database"}, "values": {"plasma_frequency_eV": 2.32, "rms_fermi_velocity_1e5_m_per_s": 3.76, "resistivity_times_mean_free_path_1e-16_ohm_m2": 36.3, "lowest_plasma_frequency_eV": 0.98, "highest_plasma_frequency_eV": 3.32, "resistivity_times_mean_free_path_along_best_axis_1e-16_ohm_m2": 17.9, "resistivity_times_mean_free_path_along_worst_axis_1e-16_ohm_m2": 163}, "ground_state": {"method": "r²SCAN+rVV10", "program": "dft", "energy_above_hull_meV_per_atom": 30, "magnetic_order": "none"}, "notes_on_the_results": {"notes": ["The plasma frequency is 3.32 eV along b, 2.03 at 10° from the normal to the ab plane and 0.98 at 10° from a, with a root mean square of 2.32. On their own k-mesh, these sums have 0.36 states per eV and atom at the Fermi level.", "The resistivity times λ is 17.9 × 10⁻¹⁶ Ω m² along b, 48.5 at 9° from the normal to the ab plane and 163 at 9° from a, with a harmonic mean of 36.3."]}, "run_times": {"this_property": ["r²SCAN+rVV10 single point with band energies, 5 runs (14 atoms, 144 k-points): from 28 s to 70 s (both of those: bands at 320 k-points) on 16 vCPUs (Intel Xeon), summing to 4.1 min.", "BoltzTraP2, band interpolation and Boltzmann transport, 3 runs (14 atoms, 6 bands): from 2 s (69 irreducible k-points) to 4 s (457 irreducible k-points) on 4 vCPUs (AMD EPYC), summing to 9 s.", "Together these used 67 vCPU-minutes."]}}